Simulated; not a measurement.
{"series": "dissociative adsorption, as the reaction changes (crystal: Si; face: (001)-2×1; cover of the other sites: none; at the two atoms of one dimer (bare Ge and bare Ge))", "what_changes": "the reaction", "about": "These values are gathered from the members' own records, and the series may have further members that aren't given here. A pair of members is compared in the methods that have both. The methods disagree on it if two put it in opposite orders, each by more than any stated margin, and it's otherwise too close to tell if one is within that margin. Signs are counted likewise. A percentage is null where the mean size is within the margin. Agreement between methods doesn't show that they're right.", "quantities": [{"quantity": "the barrier from the lowest earlier minimum on the surface to the saddle, in eV"}, {"quantity": "the largest rise on the whole way from the reactants to the products, any desorption included, in eV"}, {"quantity": "the saddle's energy from the gas, in eV"}, {"quantity": "the adsorption energy, in eV", "methods_and_checks": ["Plane-wave PAW DFT on slabs in the DFT code, with no zero-point terms. A learned potential proposed the structures, r²SCAN+rVV10 converged them, and any other method is a single point on those. This sort of step missed our check against measurements. Against 3 measured activation energies of hydrides' and HCl's sticking on Si(001) and Ge(001), with zero-point terms added and the lowest of our mechanisms for each, r²SCAN+rVV10 was off by 0.33 eV on average (98% of their mean size), and too low in each. On the same structures the error was 0.26 eV (77%) in HSE06-D3(BJ), 0.21 eV (62%) in rev-vdW-DF2, 0.19 eV (57%) in RPBE. An apparent activation energy of sticking is only a rough measure of the saddle's energy from the gas. RPBE has no dispersion term, so can put a state that dispersion binds, as it does a large adsorbed molecule, far too high. The methods' agreement is therefore also counted without it."], "members": [{"member": "AsH₂C(CH₃)₃(g) → AsHC(CH₃)₃* + H*", "note": "Its own record lists a doubt.", "r²SCAN+rVV10": -1.42, "HSE06-D3(BJ)": -1.66, "rev-vdW-DF2": -1.22, "RPBE": -0.44}, {"member": "AsH₃(g) → AsH₂* + H*", "note": "Its own record lists a doubt.", "r²SCAN+rVV10": -0.98, "HSE06-D3(BJ)": -1.17, "rev-vdW-DF2": -0.81, "RPBE": -0.38}, {"member": "BH₃(g) → BH₂* + H*", "note": "Its own record lists a doubt. In its lowest product a fragment is also bonded to a further atom of the surface, and other members may have missed such a form.", "r²SCAN+rVV10": -1.52, "HSE06-D3(BJ)": -1.49, "rev-vdW-DF2": -1.25, "RPBE": -0.92}, {"member": "GeH₄(g) → GeH₃* + H*", "r²SCAN+rVV10": -0.45, "HSE06-D3(BJ)": -0.56, "rev-vdW-DF2": -0.39, "RPBE": 0.11}, {"member": "Ge₂H₆(g) → Ge₂H₅* + H*", "note": "Its own record lists a doubt.", "r²SCAN+rVV10": -0.74, "HSE06-D3(BJ)": -0.92, "rev-vdW-DF2": -0.71, "RPBE": -0.01}, {"member": "H₂O(g) → OH* + H*", "note": "Its own record lists a doubt.", "r²SCAN+rVV10": -0.92, "HSE06-D3(BJ)": -0.87, "rev-vdW-DF2": -0.77, "RPBE": -0.42}, {"member": "NH₃(g) → NH₂* + H*", "note": "Its own record lists a doubt.", "r²SCAN+rVV10": -1.62, "HSE06-D3(BJ)": -1.62, "rev-vdW-DF2": -1.43, "RPBE": -1.04}, {"member": "PH₃(g) → PH₂* + H*", "note": "Its own record lists a doubt.", "r²SCAN+rVV10": -1.29, "HSE06-D3(BJ)": -1.42, "rev-vdW-DF2": -1.13, "RPBE": -0.7}, {"member": "SbH₃(g) → SbH₂* + H*", "note": "Its own record lists a doubt.", "r²SCAN+rVV10": -0.93, "HSE06-D3(BJ)": -1.14, "rev-vdW-DF2": -0.77, "RPBE": -0.31}, {"member": "SiHCl₃(g) → SiCl₃* + H*", "r²SCAN+rVV10": -0.46, "HSE06-D3(BJ)": -0.62, "rev-vdW-DF2": -0.45, "RPBE": 0.2}, {"member": "SiH₂Cl₂(g) → SiHCl₂* + H*", "note": "Its own record lists a doubt.", "r²SCAN+rVV10": -0.46, "HSE06-D3(BJ)": -0.58, "rev-vdW-DF2": -0.43, "RPBE": 0.08}, {"member": "SiH₃CH₃(g) → SiH₂CH₃* + H*", "r²SCAN+rVV10": -0.57, "HSE06-D3(BJ)": -0.69, "rev-vdW-DF2": -0.51, "RPBE": 0.1}, {"member": "SiH₃Cl(g) → SiH₂Cl* + H*", "r²SCAN+rVV10": -0.46, "HSE06-D3(BJ)": -0.56, "rev-vdW-DF2": -0.43, "RPBE": 0.06}, {"member": "SiH₄(g) → SiH₃* + H*", "r²SCAN+rVV10": -0.41, "HSE06-D3(BJ)": -0.53, "rev-vdW-DF2": -0.36, "RPBE": 0.17}, {"member": "Si₂H₆(g) → Si₂H₅* + H*", "r²SCAN+rVV10": -0.61, "HSE06-D3(BJ)": -0.8, "rev-vdW-DF2": -0.58, "RPBE": 0.15}, {"member": "Si₃H₈(g) → SiH(SiH₃)₂* + H*", "r²SCAN+rVV10": -0.76, "HSE06-D3(BJ)": -1.04, "rev-vdW-DF2": -0.76, "RPBE": 0.2}, {"member": "SnH₄(g) → SnH₃* + H*", "r²SCAN+rVV10": -0.7, "HSE06-D3(BJ)": -0.84, "rev-vdW-DF2": -0.64, "RPBE": -0.1}], "agreement": {"margin": 0.03, "all methods but RPBE": {"on_each_member's_sign": {"agree": 17, "disagree": 0}, "on_each_pair's_order": {"agree": 119, "disagree": 4, "too_close_to_tell": 13}}, "all methods": {"on_each_member's_sign": {"agree": 8, "disagree": 8, "too_close_to_tell": 1}, "on_each_pair's_order": {"agree": 98, "disagree": 23, "too_close_to_tell": 15}}, "HSE06-D3(BJ) against r²SCAN+rVV10": {"on_each_member's_sign": {"agree": 17, "disagree": 0}, "on_each_pair's_order": {"agree": 120, "disagree": 4, "too_close_to_tell": 12}, "mean_difference": -0.13, "mean_absolute_difference_as_percent_of_the_mean_size": 16.6, "mean_absolute_difference_in_changes_between_members_as_percent_of_their_mean_size": 22.1}, "rev-vdW-DF2 against r²SCAN+rVV10": {"on_each_member's_sign": {"agree": 17, "disagree": 0}, "on_each_pair's_order": {"agree": 124, "disagree": 0, "too_close_to_tell": 12}, "mean_difference": 0.0976, "mean_absolute_difference_as_percent_of_the_mean_size": 11.6, "mean_absolute_difference_in_changes_between_members_as_percent_of_their_mean_size": 20.2}, "RPBE against r²SCAN+rVV10": {"on_each_member's_sign": {"agree": 8, "disagree": 8, "too_close_to_tell": 1}, "on_each_pair's_order": {"agree": 107, "disagree": 14, "too_close_to_tell": 15}, "mean_difference": 0.65, "mean_absolute_difference_as_percent_of_the_mean_size": 77.3, "mean_absolute_difference_in_changes_between_members_as_percent_of_their_mean_size": 31.5}}}, {"quantity": "the reaction energy, in eV", "methods_and_checks": ["Plane-wave PAW DFT on slabs in the DFT code, with no zero-point terms. A learned potential proposed the structures, r²SCAN+rVV10 converged them, and any other method is a single point on those. This sort of step missed our check against measurements. Against 3 measured activation energies of hydrides' and HCl's sticking on Si(001) and Ge(001), with zero-point terms added and the lowest of our mechanisms for each, r²SCAN+rVV10 was off by 0.33 eV on average (98% of their mean size), and too low in each. On the same structures the error was 0.26 eV (77%) in HSE06-D3(BJ), 0.21 eV (62%) in rev-vdW-DF2, 0.19 eV (57%) in RPBE. An apparent activation energy of sticking is only a rough measure of the saddle's energy from the gas. RPBE has no dispersion term, so can put a state that dispersion binds, as it does a large adsorbed molecule, far too high. The methods' agreement is therefore also counted without it."], "members": [{"member": "AsH₂C(CH₃)₃(g) → AsHC(CH₃)₃* + H*", "note": "Its own record lists a doubt.", "r²SCAN+rVV10": -2.1, "HSE06-D3(BJ)": -2.23, "rev-vdW-DF2": -1.77, "RPBE": -0.83}, {"member": "AsH₃(g) → AsH₂* + H*", "note": "Its own record lists a doubt.", "r²SCAN+rVV10": -1.85, "HSE06-D3(BJ)": -1.95, "rev-vdW-DF2": -1.54, "RPBE": -1.1}, {"member": "BH₃(g) → BH₂* + H*", "note": "Its own record lists a doubt. In its lowest product a fragment is also bonded to a further atom of the surface, and other members may have missed such a form.", "r²SCAN+rVV10": -1.86, "HSE06-D3(BJ)": -1.78, "rev-vdW-DF2": -1.57, "RPBE": -1.15}, {"member": "GeH₄(g) → GeH₃* + H*", "r²SCAN+rVV10": -1.77, "HSE06-D3(BJ)": -1.85, "rev-vdW-DF2": -1.46, "RPBE": -1.07}, {"member": "Ge₂H₆(g) → Ge₂H₅* + H*", "note": "Its own record lists a doubt.", "r²SCAN+rVV10": -2.14, "HSE06-D3(BJ)": -2.31, "rev-vdW-DF2": -1.83, "RPBE": -1.09}, {"member": "H₂O(g) → OH* + H*", "note": "Its own record lists a doubt.", "r²SCAN+rVV10": -1.32, "HSE06-D3(BJ)": -1.16, "rev-vdW-DF2": -0.98, "RPBE": -0.68}, {"member": "NH₃(g) → NH₂* + H*", "note": "Its own record lists a doubt.", "r²SCAN+rVV10": -1.09, "HSE06-D3(BJ)": -1.0, "rev-vdW-DF2": -0.76, "RPBE": -0.41}, {"member": "PH₃(g) → PH₂* + H*", "note": "Its own record lists a doubt.", "r²SCAN+rVV10": -1.66, "HSE06-D3(BJ)": -1.72, "rev-vdW-DF2": -1.34, "RPBE": -0.93}, {"member": "SbH₃(g) → SbH₂* + H*", "note": "Its own record lists a doubt.", "r²SCAN+rVV10": -2.07, "HSE06-D3(BJ)": -2.21, "rev-vdW-DF2": -1.74, "RPBE": -1.27}, {"member": "SiHCl₃(g) → SiCl₃* + H*", "r²SCAN+rVV10": -1.86, "HSE06-D3(BJ)": -2.03, "rev-vdW-DF2": -1.57, "RPBE": -0.85}, {"member": "SiH₂Cl₂(g) → SiHCl₂* + H*", "note": "Its own record lists a doubt. In RPBE another of its products lies lower.", "r²SCAN+rVV10": -1.84, "HSE06-D3(BJ)": -1.99, "rev-vdW-DF2": -1.54, "RPBE": -0.84}, {"member": "SiH₃CH₃(g) → SiH₂CH₃* + H*", "r²SCAN+rVV10": -1.72, "HSE06-D3(BJ)": -1.81, "rev-vdW-DF2": -1.41, "RPBE": -0.92}, {"member": "SiH₃Cl(g) → SiH₂Cl* + H*", "r²SCAN+rVV10": -1.72, "HSE06-D3(BJ)": -1.83, "rev-vdW-DF2": -1.41, "RPBE": -0.89}, {"member": "SiH₄(g) → SiH₃* + H*", "r²SCAN+rVV10": -1.64, "HSE06-D3(BJ)": -1.71, "rev-vdW-DF2": -1.31, "RPBE": -0.94}, {"member": "Si₂H₆(g) → Si₂H₅* + H*", "r²SCAN+rVV10": -1.92, "HSE06-D3(BJ)": -2.08, "rev-vdW-DF2": -1.6, "RPBE": -0.89}, {"member": "Si₃H₈(g) → SiH(SiH₃)₂* + H*", "r²SCAN+rVV10": -2.19, "HSE06-D3(BJ)": -2.48, "rev-vdW-DF2": -1.87, "RPBE": -0.79}, {"member": "SnH₄(g) → SnH₃* + H*", "r²SCAN+rVV10": -2.02, "HSE06-D3(BJ)": -2.12, "rev-vdW-DF2": -1.7, "RPBE": -1.24}], "agreement": {"margin": 0.03, "all methods but RPBE": {"on_each_member's_sign": {"agree": 17, "disagree": 0}, "on_each_pair's_order": {"agree": 121, "disagree": 2, "too_close_to_tell": 13}}, "all methods": {"on_each_member's_sign": {"agree": 17, "disagree": 0}, "on_each_pair's_order": {"agree": 69, "disagree": 50, "too_close_to_tell": 17}}, "HSE06-D3(BJ) against r²SCAN+rVV10": {"on_each_member's_sign": {"agree": 17, "disagree": 0}, "on_each_pair's_order": {"agree": 123, "disagree": 2, "too_close_to_tell": 11}, "mean_difference": -0.0876, "mean_absolute_difference_as_percent_of_the_mean_size": 7.0, "mean_absolute_difference_in_changes_between_members_as_percent_of_their_mean_size": 37.5}, "rev-vdW-DF2 against r²SCAN+rVV10": {"on_each_member's_sign": {"agree": 17, "disagree": 0}, "on_each_pair's_order": {"agree": 125, "disagree": 0, "too_close_to_tell": 11}, "mean_difference": 0.316, "mean_absolute_difference_as_percent_of_the_mean_size": 17.5, "mean_absolute_difference_in_changes_between_members_as_percent_of_their_mean_size": 5.2}, "RPBE against r²SCAN+rVV10": {"on_each_member's_sign": {"agree": 17, "disagree": 0}, "on_each_pair's_order": {"agree": 74, "disagree": 43, "too_close_to_tell": 19}, "mean_difference": 0.875, "mean_absolute_difference_as_percent_of_the_mean_size": 48.4, "mean_absolute_difference_in_changes_between_members_as_percent_of_their_mean_size": 75.6}}}]}